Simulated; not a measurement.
{"formula": "Sr2Pd3CuGe4", "space_group": "P-4m2", "property": "plasma frequency and Fermi velocity", "method": {"name": "r²SCAN", "program": "The DFT code and BoltzTraP2 26.3.1", "known_error": "In our tests on 28 metals, its plasma frequencies missed the measured ones by 13% in the median and were mostly too high, most of all in the magnets Fe and FeSn, at 1.7 and 2.6 times the measured."}, "notes": ["BoltzTraP2 interpolated the bands from 115 irreducible k-points. The sums over the Fermi surface are at 300 K, without spin–orbit coupling. The plasma frequency is Drude's, unscreened. All electrons are taken to have one mean free path λ, which isn't calculated. Correlations that make electrons heavier are left out."], "structure": {"cell": {"a": 4.374, "c": 10.206}, "sites": [["Sr", "2g", 0, 0.5, 0.2493], ["Pd", "1a", 0, 0, 0], ["Pd", "2g", 0, 0.5, 0.628], ["Cu", "1b", 0.5, 0.5, 0], ["Ge", "1c", 0.5, 0.5, 0.5], ["Ge", "1d", 0, 0, 0.5], ["Ge", "2g", 0, 0.5, 0.8789]], "relaxed_in": "r²SCAN", "starting_structure": "a calculated one from the Alexandria database"}, "values": {"plasma_frequency_eV": 4.87, "rms_fermi_velocity_1e5_m_per_s": 6.39, "resistivity_times_mean_free_path_1e-16_ohm_m2": 13.9, "lowest_plasma_frequency_eV": 3.23, "highest_plasma_frequency_eV": 5.51, "resistivity_times_mean_free_path_along_best_axis_1e-16_ohm_m2": 10.6, "resistivity_times_mean_free_path_along_worst_axis_1e-16_ohm_m2": 36.9}, "ground_state": {"method": "r²SCAN", "program": "dft", "energy_above_hull_meV_per_atom": 37, "magnetic_order": "none"}, "notes_on_the_results": {"notes": ["The plasma frequency is 5.51 eV in the ab plane and 3.23 along c, with a root mean square of 4.87. On their own k-mesh, these sums have 0.43 states per eV and atom at the Fermi level.", "The resistivity times λ is 10.6 × 10⁻¹⁶ Ω m² in the ab plane and 36.9 along c, with a harmonic mean of 13.9."]}, "run_times": {"this_property": ["r²SCAN single point with band energies (10 atoms, 256 k-points, bands at 50 k-points): 17 s on 4 vCPUs (AMD EPYC).", "r²SCAN single point with band energies, 2 runs (10 atoms, 256 k-points): 15 s (bands at 115 k-points) and 66 s (bands at 320 k-points) on 16 vCPUs (Intel Xeon).", "BoltzTraP2, band interpolation and Boltzmann transport, 2 runs (10 atoms, 7 bands): 8 s (50 irreducible k-points) and 9 s (115 irreducible k-points) on 4 vCPUs (AMD EPYC).", "Together these used 24 vCPU-minutes."]}}